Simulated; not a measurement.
{"reaction": "SnF3 → SnF2 + F", "what": "Loss of F from tin trifluoride as a radical, in the gas", "about": "Each species is calculated as one uncharged molecule in vacuum, in its lowest form found, whatever its form in a real solid, liquid or vapour. Molecules are chosen to fill series, and some have never been made.", "series": ["Loss of F from MF3 as a radical, in the gas", "Loss of X from SnX3 as a radical, in the gas", "Loss of F from SnFₙ as a radical, in the gas"], "method": {"program": "The DFT code, in Gaussian basis sets, with all electrons and scalar relativity (X2C).", "structures": "Shapes, conformers and spins were searched with the learned potential OrbMol-v2. The lowest few of each spin were then relaxed in PBE0-D3(BJ), which also gave the harmonic vibrations. That used x2c-TZVPPall on C and H, and the energies' basis on other atoms.", "energies": "Single points on those structures, each with a search for lower electronic states, in x2c-TZVPPall (quadruple zeta from K on) with added diffuse functions, and with no counterpoise correction. Open shells are unrestricted, and so is a singlet where that lowers it. Each species has the spin that is lowest in ωB97M-V, which is the main method. ωB97M(2) is a double hybrid.", "CCSD(T)": "On restricted Hartree–Fock orbitals, in x2c-TZVPPall, plus MP2's change on going to x2c-QZVPPall with added diffuse functions. Hf to Hg instead have cc-pwCVTZ-PP and cc-pwCVQZ-PP, with core potentials. The valence is correlated, with any shells just under it, and the rest is frozen. It isn't extrapolated to a complete basis.", "thermal_terms": "An ideal gas at 1 bar, of rigid rotors with PBE0-D3(BJ)'s unscaled harmonic vibrations. The entropy of modes under about 100 cm⁻¹ is damped by Grimme's formula. Only one conformer counts, so entropies and free energies of floppy molecules are rough. All the methods share these terms, and the spin–orbit shift.", "charges_and_bond_orders": "Intrinsic charges and spin populations come from the DFT code's own form of intrinsic atomic orbitals, and bond orders are Wiberg–Mayer indices in similar orbitals.", "spin_orbit_coupling": "Its shift is that of self-consistent two-component PBE0, in a triple-zeta basis with spin–orbit core potentials on heavy atoms. A light degenerate radical has its first-order lowering instead, and a free F, Cl or Br atom has its hydride's shift plus that lowering (an atom's from the DFT code's built-in PBE atom)."}, "check_against_measurements": "On 36 measured main-group bond enthalpies (nearly all to H, halogens or alkyls, and none of them to Ga or In), ωB97M-V is off by a mean of 10 kJ/mol (3.1%), and passes the marks that were set beforehand. Its changes between like molecules are 18% off, and 40 of the 40 clear ones have the right sign. The other methods' mean errors are PBE0-D3(BJ) 4.7% on 39, r²SCAN-D4 5.4% on 39, ωB97M(2) 3.3%, CCSD(T) 3.3% on 38. Cases that the two ωB97M functionals were probably fitted to don't count for those.", "check_of_the_search": "Of 139 random reactions that were searched again, with 2.5 times the effort and other random starts, 0 of 263 species and 2 of 32 saddles came out over 4 kJ/mol lower. The largest fall in a barrier was 41 kJ/mol (13%). The reaction enthalpies moved by a mean of 0.1 kJ/mol (0.04%). That leaves out 1 whose repeat hadn't ended.", "products_less_reactants": {"enthalpy_at_298_K_kJ_per_mol": {"ωB97M-V": 254.4, "PBE0-D3(BJ)": 254.0, "r²SCAN-D4": 275.3, "ωB97M(2)": 250.4, "CCSD(T)": 240.9}, "agreement": "The 5 values agree on its sign. They span 34 kJ/mol, or 14% of ωB97M-V's.", "its_parts_kJ_per_mol": {"ωB97M-V electronic energy": 259.1, "spin–orbit shift": -1.8, "PBE0-D3(BJ) zero-point energy": -5.8, "heating to 298 K": 2.8}, "PBE0-D3(BJ)_entropy_at_298_K_J_per_mol_K": 125, "ωB97M-V_Gibbs_energy_at_1_bar_kJ_per_mol": {"298 K": 217, "500 K": 191, "700 K": 166}, "D3(BJ)_dispersion's_part_of_PBE0's_value_kJ_per_mol": 1.4}, "the_broken_bond_in_PBE0-D3(BJ)": {"ligand": "F", "distances_Å": {"Sn–F": 1.909}, "bond_order": 0.68, "relaxed_force_constant_N_per_m": 369, "ligand's_intrinsic_charge_e": -0.56, "ligand's_Bader_charge_e": -0.69, "electronic_energy_to_part_the_unrelaxed_fragments_kJ_per_mol": 265, "their_relaxation_afterwards_kJ_per_mol": {"the rest": -8, "the ligand": 0}}, "ceilings_on_the_rate": {"method": "A rough ceiling, as no path was searched: the equilibrium constant, times the rate at which the two products would rejoin if every collision of hard spheres 5 Å across did so, and at most kT/h. A barrier to rejoining, a change of spin or the need to line up makes the real rate lower, perhaps by powers of ten. It's the forward rate alone, in the high-pressure limit, so a small molecule at a reactor's pressure can be far slower, and a surface far faster. The rates aren't checked against measurements, and an error of 10 kJ/mol changes one 8-fold at 300 °C. The methods share their entropies, whose error can be tenfold too, and isn't in the spread.", "200 °C": {"log10_of_the_rate_per_s": {"ωB97M-V": -11.6, "PBE0-D3(BJ)": -11.5, "r²SCAN-D4": -13.9, "ωB97M(2)": -11.1, "CCSD(T)": -10.1}, "spread_across_methods_in_powers_of_ten": 3.8, "in_ωB97M-V": {"set_by": "the products' parting", "ΔH_kJ_per_mol": 255, "log10_of_the_prefactor_of_exp(−ΔH/RT)_per_s": 16.6}}, "300 °C": {"log10_of_the_rate_per_s": {"ωB97M-V": -6.7, "PBE0-D3(BJ)": -6.6, "r²SCAN-D4": -8.6, "ωB97M(2)": -6.3, "CCSD(T)": -5.4}, "spread_across_methods_in_powers_of_ten": 3.1, "in_ωB97M-V": {"set_by": "the products' parting", "ΔH_kJ_per_mol": 255, "log10_of_the_prefactor_of_exp(−ΔH/RT)_per_s": 16.5}}, "400 °C": {"log10_of_the_rate_per_s": {"ωB97M-V": -3.3, "PBE0-D3(BJ)": -3.2, "r²SCAN-D4": -4.9, "ωB97M(2)": -2.9, "CCSD(T)": -2.2}, "spread_across_methods_in_powers_of_ten": 2.7, "in_ωB97M-V": {"set_by": "the products' parting", "ΔH_kJ_per_mol": 254, "log10_of_the_prefactor_of_exp(−ΔH/RT)_per_s": 16.5}}}, "species": [{"species": "SnF3", "name": "tin trifluoride", "formula": "F3Sn", "spin": "doublet", "⟨S²⟩_in_ωB97M-V": 0.754, "starts_relaxed": {"by the learned potential": 16, "by DFT, until clearly higher": 3}, "in_PBE0-D3(BJ)": {"bonds_to_the_centre": [{"ligand": "F", "count": 3, "distances_Å": {"Sn–F": 1.909}, "bond_order": 0.68, "relaxed_force_constant_N_per_m": 369, "ligand's_intrinsic_charge_e": -0.56}], "angles_degrees": {"F–Sn–F": [106]}, "centre's_charge_e": {"intrinsic": 1.69, "Bader": 2.07}, "centre's_intrinsic_spin_population": 0.69, "dipole_moment_D": 3.1, "highest_filled_level_eV": -8.77, "orbital_gap_eV": 3.22, "zero_point_energy_kJ_per_mol": 14.0, "entropy_at_298_K_J_per_mol_K": 316, "strongest_harmonic_infrared_bands_[cm⁻¹,km/mol]": [[150, 20], [182, 33], [613, 29], [625, 204]], "atoms_Å": "Sn 0.000 0.000 0.000; F -1.341 -0.200 -1.345; F -0.804 1.044 1.382; F 1.346 1.113 -0.772"}}, {"species": "SnF2", "name": "tin difluoride", "formula": "F2Sn", "spin": "singlet", "spins_tried": ["singlet", "triplet"], "starts_relaxed": {"by the learned potential": 14, "by DFT, until clearly higher": 6}, "in_PBE0-D3(BJ)": {"bonds_to_the_centre": [{"ligand": "F", "count": 2, "distances_Å": {"Sn–F": 1.934}, "bond_order": 0.67, "relaxed_force_constant_N_per_m": 339, "ligand's_intrinsic_charge_e": -0.61}], "angles_degrees": {"F–Sn–F": [96]}, "centre's_charge_e": {"intrinsic": 1.22, "Bader": 1.49}, "dipole_moment_D": 3.7, "highest_filled_level_eV": -8.75, "orbital_gap_eV": 5.92, "zero_point_energy_kJ_per_mol": 8.3, "entropy_at_298_K_J_per_mol_K": 282, "strongest_harmonic_infrared_bands_[cm⁻¹,km/mol]": [[192, 11], [585, 126], [605, 96]], "atoms_Å": "Sn 0.000 0.000 0.000; F 1.192 0.188 -1.511; F 1.140 -1.208 0.990"}}, {"species": "F", "name": "fluorine atom", "formula": "F", "smiles": "[F]", "spin": "doublet", "⟨S²⟩_in_ωB97M-V": 0.752}], "run_times": ["search over shapes, conformers and spins, with the learned potential OrbMol-v2, 2 runs (3 to 4 atoms): 10 to 14 s each on 4 vCPUs (AMD EPYC).", "PBE0-D3(BJ) relaxations and vibrations, in the DFT code, 3 runs (1 to 4 atoms): 4 to 202 s each on 4 vCPUs (AMD EPYC).", "single points in four functionals, with PBE0's charges and bond orders, in the DFT code, 3 runs (1 to 4 atoms): 3 to 32 s each on 4 vCPUs (AMD EPYC).", "PBE0 single points without and with spin–orbit coupling, in the DFT code, 3 runs (2 to 4 atoms): 3 to 27 s each on 4 vCPUs (AMD EPYC).", "CCSD(T) in a triple-zeta basis, and MP2 in a quadruple-zeta one, in the DFT code (4 atoms): 32 s on 8 vCPUs (AMD EPYC).", "CCSD(T) in a triple-zeta basis, and MP2 in a quadruple-zeta one, in the DFT code, 2 runs (1 to 3 atoms): 4 to 10 s each on 4 vCPUs (AMD EPYC).", "PBE0-D3(BJ) single points of the two unrelaxed fragments, in the DFT code (3 atoms): 8 s on 4 vCPUs (AMD EPYC)."]}